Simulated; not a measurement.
{"formula": "Zr2Ga2Al", "space_group": "Fdd2", "property": "plasma frequency and Fermi velocity", "method": {"name": "r²SCAN", "program": "The DFT code and BoltzTraP2 26.3.1", "known_error": "In our tests on 28 metals, its plasma frequencies missed the measured ones by 13% in the median and were mostly too high, most of all in the magnets Fe and FeSn, at 1.7 and 2.6 times the measured."}, "notes": ["BoltzTraP2 interpolated the bands from 195 irreducible k-points. The sums over the Fermi surface are at 300 K, without spin–orbit coupling. The plasma frequency is Drude's, unscreened. All electrons are taken to have one mean free path λ, which isn't calculated. Correlations that make electrons heavier are left out."], "caution": "The crystal's structure or ground state is in some doubt; see the notes after the results.", "structure": {"cell": {"a": 9.443, "b": 14.067, "c": 5.445}, "sites": [["Zr", "16b", 0.0753, 0.1985, 0], ["Ga", "16b", 0.0711, 0.1202, 0.5124], ["Al", "8a", 0, 0, 0.1665]], "relaxed_in": "r²SCAN", "starting_structure": "a calculated one, made by putting other elements into a structure from the Materials Project or the Crystallography Open Database and relaxing it with the learned potential PET-OMat"}, "values": {"plasma_frequency_eV": 3.32, "rms_fermi_velocity_1e5_m_per_s": 3.81, "resistivity_times_mean_free_path_1e-16_ohm_m2": 18.4, "lowest_plasma_frequency_eV": 2.62, "highest_plasma_frequency_eV": 3.85, "resistivity_times_mean_free_path_along_best_axis_1e-16_ohm_m2": 14.6, "resistivity_times_mean_free_path_along_worst_axis_1e-16_ohm_m2": 24.4}, "ground_state": {"method": "r²SCAN", "program": "dft", "energy_above_hull_meV_per_atom": 0, "magnetic_order": "none"}, "notes_on_the_results": {"notes": ["The plasma frequency is 3.85 eV along c, 3.36 along a and 2.62 along b, with a root mean square of 3.32. On their own k-mesh, these sums have 0.53 states per eV and atom at the Fermi level.", "The resistivity times λ is 14.6 × 10⁻¹⁶ Ω m² along c, 18.6 along a and 24.4 along b, with a harmonic mean of 18.4.", "The remaining notes are on the crystal's structure and ground state.", "Learned potentials relaxed some other structures of this formula and put them higher, and DFT didn't calculate them, so one may still be lower."]}, "run_times": {"this_property": ["r²SCAN single point with band energies, 3 runs (10 atoms, 240 k-points): from 11 s (bands at 90 k-points) to 20 s (bands at 320 k-points) on 16 vCPUs (AMD EPYC), summing to 45 s.", "BoltzTraP2, band interpolation and Boltzmann transport, 2 runs (10 atoms): 4 s (4 bands, 90 irreducible k-points) and 5 s (5 bands, 195 irreducible k-points) on 4 vCPUs (AMD EPYC).", "Together these used 13 vCPU-minutes."]}}